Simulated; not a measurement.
{"formula": "VIrCuGa", "space_group": "F-43m", "property": "Mössbauer parameters", "of": {"nucleus": "193Ir"}, "method": {"name": "r²SCAN", "program": "dft", "known_error": "In our tests its isomer shifts missed 7 measured ones by 0.12 mm/s on average, of a range of 2.5, but none was in an alloy."}, "notes": ["The parameters are for atoms at rest. They are calculated with harder PAW data than usual. Velocities are for the γ ray of 73 keV.", "The isomer shift is against Ir metal, from the density at the nucleus by a straight line that is fitted to the measured shifts of 7 sites. So few sites make the known error itself unsure, and five of them are complex ions, which we calculated in salts of our own choice.", "The values leave out spin–orbit coupling.", "The remaining notes are on the crystal's structure and ground state.", "In an intermetallic compound, boride, carbide or silicide of a transition metal, the gap in r²SCAN can be too wide as well as too narrow."], "structure": {"cell": {"a": 5.973}, "sites": [["V", "4a", 0, 0, 0], ["Ir", "4c", 0.25, 0.25, 0.25], ["Cu", "4d", 0.75, 0.75, 0.75], ["Ga", "4b", 0.5, 0.5, 0.5]], "relaxed_in": "r²SCAN", "starting_structure": "a calculated one from the Alexandria database"}, "values": {"sites": {"Ir": {"isomer_shift_mm_per_s": 0.93, "quadrupole_splitting_mm_per_s": 0}}}, "ground_state": {"method": "r²SCAN", "program": "dft", "energy_above_hull_meV_per_atom": 74, "magnetic_order": "none"}, "notes_on_the_results": {"notes": ["By Löwdin's projections, Ir's d orbitals hold 8.04 electrons. These counts move charge from anions to cations, so they compare only between sites with like neighbours, and to about 0.03 electron."]}, "run_times": {"this_property": ["r²SCAN single point with electric field gradients, 2 runs (4 atoms, 800 eV cutoff): 48 s (19×19×19 k-mesh) and 1.7 min (27×27×27 k-mesh) on 4 vCPUs (Intel Xeon).", "r²SCAN single point (4 atoms, 16×16×16 k-mesh): 25 s on 4 vCPUs (AMD EPYC).", "Together these used 12 vCPU-minutes."]}}